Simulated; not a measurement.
{"formula": "MnSe", "space_group": "P4/nmm", "property": "altermagnetism and spin splitting", "method": {"name": "r²SCAN+rVV10", "program": "dft", "known_error": "Its classing of a given order agreed with a second analysis for all 137 antiferromagnets in our tests, so it is as sure as the calculated order and structure."}, "notes": ["In the calculated order, spins are opposed in all of the Mn–Mn pairs at 2.98 Å and in none at 4.22 Å. The real crystal's pattern can be another.", "The remaining notes are on the crystal's structure and ground state.", "Without a U, the gap in r²SCAN+rVV10 of a compound with moments on an open d shell can be several times too narrow.", "r²SCAN+rVV10 can choose the wrong magnetic order, or give one to a crystal that really has none."], "caution": "The crystal's structure or ground state is in some doubt; see the notes after the results.", "structure": {"origin_choice": 2, "cell": {"a": 4.218, "c": 5.204}, "sites": [["Mn", "2a", 0.75, 0.25, 0], ["Se", "2c", 0.25, 0.25, 0.2668]], "relaxed_in": "r²SCAN+rVV10", "starting_structure": "a calculated one from the Materials Project"}, "values": {"is_altermagnet": false, "largest_spin_moment_within_a_sphere_μB": 4.09}, "ground_state": {"method": "r²SCAN+rVV10", "program": "dft", "energy_above_hull_meV_per_atom": 53, "magnetic_order": "antiferromagnetic"}, "notes_on_the_results": {"notes": ["It isn't an altermagnet, since an inversion takes one spin's atoms to the other's, which makes the two spins' bands the same at every k-point. None of the orders that were searched is one.", "The remaining notes are on the crystal's structure and ground state.", "The crystal's relaxation moved far from the starting structure.", "The crystal lies 53 meV per atom above another structure of this formula, one from the Materials Project in space group P6_3/mmc."]}}